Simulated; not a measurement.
{"formula": "BaTeO3", "space_group": "P2_1/c", "property": "electronic permittivity and Born charges", "method": {"name": "HSE06 perturbation theory, with the ions held, on the structure from r²SCAN", "program": "dft", "known_error": "In our tests of HSE06 on 19 crystals without moments, the electronic permittivity was typically 2% from the measured one, and at worst 35% too low."}, "notes": ["The indices and the reflectance, at normal incidence, hold well below the gap and above the vibrations, and the polarisability is by Clausius and Mossotti's relation. A single permittivity is a mean over directions, and the single index and the reflectance follow from the mean electronic permittivity. The principal indices are listed lowest first, and the birefringence is their spread.", "Tensors have x along a and y in the plane of a and b, and a Born tensor is that of the atom at its site's listed position, with a row for each direction of the field. An element's sites are numbered in the structure's order.", "The structure's stability wasn't tested in HSE06.", "The values leave out spin–orbit coupling.", "The remaining notes are on the crystal's structure and ground state.", "The gap in r²SCAN is typically 20 to 30% too narrow, by our tests."], "values": {"electronic_permittivity": 3.25, "refractive_index": 1.8, "principal_refractive_indices": [1.746, 1.816, 1.846], "birefringence": 0.1, "reflectance_below_the_gap": 0.082, "electronic_polarisability_Å3_per_formula_unit": 10.0, "electronic_permittivity_tensor": [[3.06, 0, -0.08], [0, 3.3, 0], [-0.08, 0, 3.39]], "born_charges_e": [{"site": "Ba", "mean": 2.78, "tensor": [[2.62, -0.23, 0.09], [-0.16, 2.97, 0.08], [0.08, 0.27, 2.74]]}, {"site": "Te", "mean": 2.72, "tensor": [[2.16, -0.28, -0.39], [-0.33, 2.77, -0.16], [-0.37, -0.21, 3.25]]}, {"site": "O1", "mean": -1.85, "tensor": [[-1.89, -0.3, -0.14], [-0.72, -2.02, -0.54], [-0.3, -0.34, -1.64]]}, {"site": "O2", "mean": -1.8, "tensor": [[-1.19, -0.34, 0.08], [0.08, -2.31, 0.66], [-0.29, 0.68, -1.89]]}, {"site": "O3", "mean": -1.85, "tensor": [[-1.69, -0.28, 0.37], [-0.34, -1.41, 0.22], [0.87, 0.54, -2.46]]}]}, "structure": {"cell": {"a": 7.158, "b": 7.575, "c": 9.009, "beta": 126.49}, "sites": [["Ba", "4e", 0.1416, 0.1344, 0.3697], ["Te", "4e", 0.367, 0.6689, 0.6061], ["O", "4e", 0.1021, 0.6863, 0.9868], ["O", "4e", 0.228, 0.0228, 0.9471], ["O", "4e", 0.3859, 0.5958, 0.8125]], "relaxed_in": "r²SCAN", "starting_structure": "a calculated one from the Alexandria database"}, "ground_state": {"method": "r²SCAN", "program": "dft", "energy_above_hull_meV_per_atom": 7, "magnetic_order": "none"}, "notes_on_the_results": {"notes": ["The remaining notes are on the crystal's structure and ground state.", "The crystal lies 7 meV per atom above another structure of this formula, a measured one (COD 1524714) in space group P2_1/m."]}, "run_times": {"this_property": ["HSE06 single point (20 atoms, 8 k-points): 14 s on 16 vCPUs (Intel Xeon).", "HSE06 DFPT permittivity and Born charges with their ground state (20 atoms, 8 k-points, further k-points of its own for the field's response): 1.9 min on 16 vCPUs (Intel Xeon).", "Together these used 34 vCPU-minutes."]}}